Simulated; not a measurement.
{"step": "a step that breaks Si161–Si163 and Si161–O249 and forms Si163–H268, which the search gave in place of Si–Si + a free H atom → Si• + H–Si, or a bridge of H", "site": "a vacancy of O", "place": "2.2 Å into the amorphous SiO₂ from interface 1, monoclinic HfO₂(001) under amorphous SiO₂", "stack": "monoclinic HfO₂(001) on amorphous SiO₂", "model": "The clean cell has 267 atoms and is 11.5 × 11.6 Å in the plane. It repeats 13 Å of monoclinic HfO₂ and 14 Å of amorphous SiO₂, with no vacuum. The periodic stack has 13 Å of monoclinic HfO₂(001), at its own lattice, and 14 Å of amorphous SiO₂, with two abrupt interfaces and no hydrogen. The glass was melted and quenched between the crystal's faces, with springs to keep the crystal whole, on the learned potential NEP89, and then annealed on the learned potential PET-MAD, while a restraint kept the layers from polarising along the normal. This one was chosen from 8 that r²SCAN relaxed, by their energies, gaps, built-in fields and odd coordinations. r²SCAN aged it by keeping whichever of 377 local disturbances lowered it, and relaxed its atoms and its period. It is one model of many possible local structures.", "method": "Plane-wave PAW DFT in our DFT code, with waves that fade out about a cutoff of 510 eV and end at 561, the one k-point (¼, ¼, ¼) and 0.01 eV of Gaussian smearing. A model of springs sketched routes for this step, with its possible partners and the sides from which they meet. PET-MAD and another learned potential followed those, and proposed 3 routes. The meta-GGA r²SCAN took a single point at each one's top, and relaxed the ends of each, with all atoms free in a fixed lattice. It ran a climbing-image nudged elastic band of five inner images on 1 of them. That path dipped under an end, so it was run again from the dip. The screened hybrid HSE06 then relaxed that route's ends and band again. The values in the double range-separated hybrid HISS and the long-range corrected hybrid LC-ωPBE are single points on HSE06's structures. The values in r²SCAN+rVV10 and the GGA RPBE are single points on r²SCAN's structures. The periodic images of each stage's fitted dipole are removed by this study's own model of layered dielectrics. Every functional's start, top and end were solved with a search for lower electronic states. This is one step at one site of one model, and another mechanism can be lower. The energies have no vibrations, tunnelling or temperature.", "known_errors": "Against 10 measured activation energies of H₂'s reaction with dangling bonds and of the H's loss, with zero-point terms, HSE06 was 0.35 eV off on average (16% of their size). That missed our marks, but beat predicting no change between like cases. The others' mean misses were: HISS 0.36 eV (17%), r²SCAN 0.39 eV (18%). At the Si and Ge of a channel, its barriers counted from H₂ in the gas were on average 0.33 eV too low (21%), and its energies to free an H atom 0.48 eV too high (18%). Some of the measured barriers count from H₂ dissolved in the oxide, which could move that first error by 0.1 eV (6%) either way. Those are all in Si, SiGe, SiC or SiO₂, and no other material's, passivant's or step's energy was checked. In 162 cases drawn at random, a wider search from another seed found a top over 0.1 eV lower in r²SCAN for 11, by up to 1.05 eV (65% of its barrier). In 124 cases, VASP's r²SCAN barrier on the same structures differed by 0.01 eV on average (0.9%). A site alone was relaxed once from the clean stack's structure, with no search for lower forms. ", "notes": ["The path was begun for the named step, so a more direct one between these ends can be much lower.", "In HSE06 the step between the relaxed ends differs from its name, as Si161–O249 also breaks and Si161–H268 is parted at both ends.", "In r²SCAN the start lies under 0.03 eV below the top, and so is hardly a minimum.", "The two paths differ in whether Si161–O249 changes, so some of the functionals' spread may come from that."], "conventions": "The reaction energy is the end's less the start's. Each is this route's own local minimum, with the reactants or the products side by side, and their lowest form can lie well under it. Atoms keep their numbers in the clean stack, but for added ones and the site's own H, which follow those, and z runs across the layers. Each near atom is given in one periodic image, so a bond may cross the cell's edge. An IAO charge is an atom's charge in our DFT code's intrinsic atomic orbitals.", "bonds_in_HSE06": {"broken": ["Si161–Si163", "Si161–O249"], "formed": ["Si163–H268"]}, "barrier_eV": {"HSE06": 0.09, "HISS": 0.09, "LC-ωPBE": 0.1, "r²SCAN": 0.03, "r²SCAN+rVV10": 0.03, "RPBE": 0.13}, "reverse_barrier_eV": {"HSE06": 1.29, "HISS": 1.35, "LC-ωPBE": 1.27, "r²SCAN": 1.35, "r²SCAN+rVV10": 1.33, "RPBE": 1.23}, "reaction_energy_eV": {"HSE06": -1.19, "HISS": -1.26, "LC-ωPBE": -1.17, "r²SCAN": -1.32, "r²SCAN+rVV10": -1.31, "RPBE": -1.1}, "eV over the neutral site alone and a free H atom": {"start": {"HSE06": 0.02, "HISS": 0.01, "LC-ωPBE": 0.03, "r²SCAN": -0.07, "r²SCAN+rVV10": -0.13, "RPBE": 0.01}, "top": {"HSE06": 0.11, "HISS": 0.1, "LC-ωPBE": 0.13, "r²SCAN": -0.04, "r²SCAN+rVV10": -0.1, "RPBE": 0.14}, "end": {"HSE06": -1.17, "HISS": -1.25, "LC-ωPBE": -1.14, "r²SCAN": -1.39, "r²SCAN+rVV10": -1.43, "RPBE": -1.09}}, "agreement_of_the_functionals": {"spread_of_the_barrier": "0.10 eV, or 111% of HSE06's barrier", "all_give_the_reaction_energy_one_sign": true}, "paths": {"HSE06": {"distance_along_it_angstrom": [0.0, 1.65, 3.09, 4.39, 5.59, 6.39, 7.51], "uncorrected_energy_eV": [0.0, 0.09, -0.93, -0.94, -1.06, -0.99, -1.2], "lengths_angstrom": {"Si161–Si163": [2.37, 2.38, 2.61, 2.93, 3.29, 3.17, 3.31], "Si161–O249": [1.95, 1.94, 1.86, 1.93, 2.57, 2.52, 2.46], "Si161–H268": [3.73, 2.55, 1.56, 1.51, 1.47, 1.59, 2.59], "Si163–H268": [4.33, 2.89, 2.36, 2.56, 2.4, 1.86, 1.46]}}, "r²SCAN": {"distance_along_it_angstrom": [0.0, 1.26, 2.43, 3.66, 4.57, 5.56, 6.5], "uncorrected_energy_eV": [0.0, 0.03, -0.58, -1.07, -1.21, -1.22, -1.32], "lengths_angstrom": {"Si161–Si163": [2.37, 2.38, 2.58, 3.13, 3.31, 3.22, 3.33], "Si161–H268": [3.6, 2.58, 1.58, 1.47, 1.48, 2.04, 2.66], "Si163–H268": [4.16, 3.18, 2.47, 2.42, 2.27, 1.51, 1.46]}}}, "hydrogen's_vibrations_in_r²SCAN": {"moving_atoms_with_all_others_held": ["H268"], "harmonic_modes_per_cm": {"start": [15, 127, 201], "top": ["229i", 180, 467], "end": [763, 819, 2285]}, "zero_point_energy_to_add_eV": {"barrier": {"H": 0.019, "D": 0.013}, "reverse_barrier": {"H": -0.2, "D": -0.141}, "reaction_energy": {"H": 0.218, "D": 0.155}}}, "rates": {"about": "Estimates as (kT/h) exp(−barrier/kT), with any zero-point term above, and with no entropy or tunnelling. They are for atoms that already lie as at that end, so the supply of a reactant isn't in them. A barrier under 0.15 eV has none, nor has a path with no top between its ends, or an end that is held or that lies over a dip. The isotope ratio is from the harmonic partition functions of the modes above. An error of 0.1 eV is a factor of 18 at 125 °C, and of 6 at 400 °C.", "reverse at 125 °C": {"log10_per_second": {"HSE06": -0.9, "HISS": -1.6, "LC-ωPBE": -0.6, "r²SCAN": -1.6, "r²SCAN+rVV10": -1.4, "RPBE": -0.1}, "spread_in_decades": 1.5, "rate_over_that_with_D_for_every_moving_H": 4.3}, "reverse at 400 °C": {"log10_per_second": {"HSE06": 5.0, "HISS": 4.5, "LC-ωPBE": 5.1, "r²SCAN": 4.5, "r²SCAN+rVV10": 4.7, "RPBE": 5.4}, "spread_in_decades": 0.9, "rate_over_that_with_D_for_every_moving_H": 2.3}}, "electrons_in_HSE06": {"gap of monoclinic HfO₂, eV": 5.68, "start": {"iao_charges": {"H268": 0.01, "Si163": 1.34, "Si161": 1.32}, "hirshfeld_spins": {"H268": 0.89}, "localised orbitals over the valence edge of monoclinic HfO₂": [{"eV": 1.47, "spin": "down", "filling": 1.0, "largest_shares": {"Si163": 0.27, "Si161": 0.21, "O267": 0.13, "O249": 0.1}}, {"eV": 1.47, "spin": "up", "filling": 1.0, "largest_shares": {"Si163": 0.27, "Si161": 0.21, "O267": 0.13, "O249": 0.1}}]}, "top": {"iao_charges": {"H268": 0.01, "Si163": 1.34, "Si161": 1.31}, "hirshfeld_spins": {"H268": 0.74}, "localised orbitals over the valence edge of monoclinic HfO₂": [{"eV": 1.43, "spin": "down", "filling": 1.0, "largest_shares": {"Si163": 0.25, "Si161": 0.19, "O267": 0.13, "O249": 0.1}}, {"eV": 1.76, "spin": "up", "filling": 1.0, "largest_shares": {"Si163": 0.23, "H268": 0.2, "Si161": 0.17, "O267": 0.09}}]}, "end": {"iao_charges": {"H268": -0.18, "Si163": 1.57, "Si161": 1.33}, "hirshfeld_spins": {"Si161": 0.53}, "localised orbitals over the valence edge of monoclinic HfO₂": [{"eV": 3.22, "spin": "up", "filling": 1.0, "largest_shares": {"Si161": 0.45, "H268": 0.14, "O267": 0.08, "O149": 0.08}}, {"eV": 6.09, "spin": "down", "filling": 0.0, "largest_shares": {"Si161": 0.15, "H268": 0.05, "O149": 0.03, "O249": 0.03}}]}}, "ends_in_HSE06": {"start": [{"atom": "H268", "bonds_angstrom": {}}, {"atom": "Si163", "bonds_angstrom": {"O240": 1.626, "O197": 1.627, "O202": 1.667, "Si161": 2.367}, "bond_angles_degrees": [89.4, 105.8, 106.6, 108.2, 118.4, 125.2]}, {"atom": "Si161", "bonds_angstrom": {"O149": 1.655, "O267": 1.72, "O146": 1.733, "O249": 1.947, "Si163": 2.367}}], "end": [{"atom": "H268", "bonds_angstrom": {"Si163": 1.461}}, {"atom": "Si163", "bonds_angstrom": {"H268": 1.461, "O197": 1.591, "O240": 1.607, "O202": 1.632}, "bond_angles_degrees": [106.9, 107.3, 107.4, 109.1, 112.3, 113.8]}, {"atom": "Si161", "bonds_angstrom": {"O149": 1.628, "O267": 1.654, "O146": 1.693}, "bond_angles_degrees": [102.5, 112.1, 116.1]}]}, "near_atoms_in_HSE06_angstrom": {"start": {"H268": [0.66, 1.39, 0.57], "O267": [2.1, -1.12, 0.19], "O237": [-2.36, 0.58, -0.24], "Si161": [1.33, -1.83, -1.18], "O149": [1.46, -0.56, -2.22], "O240": [-0.29, -2.16, 1.85], "Si163": [-0.09, -2.88, 0.41], "O227": [-0.92, 0.65, -2.71], "Si152": [-2.31, 0.68, -1.85], "O249": [0.38, -2.69, -2.65], "Hf46": [0.1, -0.97, -3.67], "O197": [-1.51, -3.59, 0.07], "Si178": [3.56, -1.54, 0.69], "Si170": [-0.51, -2.03, 3.43], "O235": [2.42, 0.76, 3.24], "O146": [2.44, -3.15, -1.37], "O202": [1.06, -4.07, 0.62], "O260": [-0.11, 4.29, 0.06], "O140": [-0.51, 3.56, 2.76], "Si184": [2.56, -3.99, 0.04], "O242": [4.53, -1.22, -0.55], "O215": [3.55, -3.15, 0.99], "Hf44": [3.28, 0.19, -3.98], "O191": [3.75, -1.48, -3.2], "Si155": [-2.35, -4.96, 0.32], "O196": [1.11, 5.41, 2.12]}, "top, those over 0.1 Å from the start": {"H268": [0.0, 0.0, 0.0]}, "end, those over 0.1 Å from the start": {"H268": [-0.63, -1.89, -0.32], "O267": [2.45, -0.61, 0.13], "O237": [-2.34, 0.7, -0.2], "Si161": [1.73, -1.28, -1.19], "O149": [1.79, -0.3, -2.49], "O240": [-0.28, -2.36, 2.08], "Si163": [-0.46, -2.99, 0.61], "O227": [-0.84, 0.62, -2.63], "O197": [-1.75, -3.91, 0.5], "Si178": [3.69, -1.44, 0.77], "Si170": [-0.59, -2.04, 3.62], "O146": [2.53, -2.76, -1.34], "O202": [0.87, -3.9, 0.32], "O260": [-0.05, 4.39, 0.04], "O140": [-0.43, 3.36, 2.66], "Si184": [2.42, -3.75, -0.04], "O242": [4.76, -1.51, -0.42], "O215": [3.22, -2.96, 1.14], "O191": [3.96, -1.38, -3.17], "Si155": [-2.62, -5.27, 0.39], "O196": [0.77, 5.57, 2.2]}}, "other_routes_in_r²SCAN": ["Its start had the H atom bonded to the stack, and not free.", "Its start had the H atom bonded to the stack, and not free and its end relaxed to the start's bonds, or most of the way."], "run_times": ["r²SCAN relaxation in our DFT code (267 atoms): 128 s on 16 vCPUs (AMD EPYC).", "r²SCAN single point with a search for lower states in our DFT code, 2 runs (266 to 267 atoms): 174 to 220 s each on 32 vCPUs (AMD EPYC).", "sketches of the reaction's routes from a model of springs: 4 s on 2 vCPUs (AMD EPYC).", "searches for saddles and their ends with a learned potential, and not DFT (267 atoms): 15 s on one shared H100.", "r²SCAN single point in our DFT code, 3 runs (267 atoms): 289 to 546 s each on 16 vCPUs (Intel Xeon).", "r²SCAN relaxation of a reaction's end in our DFT code, 7 runs (266 to 267 atoms): 303 to 1,665 s each on 16 vCPUs (AMD EPYC, AMD EPYC 9R45, Intel Xeon, Intel Xeon 6975P-C).", "search of the reaction's routes with the learned potential PET-MAD (267 atoms): 954 s on 16 vCPUs (AMD EPYC).", "r²SCAN elastic band in our DFT code (267 atoms): 4,266 s on 32 vCPUs (AMD EPYC).", "r²SCAN relaxation of a reaction's end in our DFT code, 2 runs (267 atoms): 20 to 25 s each on one H100.", "r²SCAN elastic band in our DFT code (267 atoms): 148 s on one H100.", "r²SCAN single point with a search for lower states in our DFT code, 3 runs (267 atoms): 18 to 19 s each on one H100.", "HSE06 relaxation in our DFT code (267 atoms): 445 s on 32 vCPUs (AMD EPYC).", "HSE06 single point with a search for lower states in our DFT code (267 atoms): 61 s on one H200.", "HSE06 relaxation of a reaction's end in our DFT code, 3 runs (266 to 267 atoms): 26 to 63 s each on one H100.", "HSE06 elastic band in our DFT code (267 atoms): 501 s on one H100.", "HSE06 single point with a search for lower states in our DFT code, 4 runs (266 to 267 atoms): 58 to 65 s each on one H100.", "HISS single point with a search for lower states in our DFT code, 4 runs (266 to 267 atoms): 72 to 83 s each on one H100.", "HISS single point with a search for lower states in our DFT code (267 atoms): 89 s on one H200.", "RPBE single point with a search for lower states in our DFT code, 3 runs (267 atoms): 16 to 17 s each on one H100.", "RPBE single point with a search for lower states in our DFT code, 2 runs (266 to 267 atoms): 93 to 244 s each on 32 vCPUs (AMD EPYC, AMD EPYC 9755).", "r²SCAN+rVV10 single point with a search for lower states in our DFT code, 3 runs (267 atoms): 18 to 19 s each on one H100.", "r²SCAN+rVV10 single point with a search for lower states in our DFT code, 2 runs (266 to 267 atoms): 155 to 463 s each on 32 vCPUs (Intel Xeon).", "LC-ωPBE single point with a search for lower states in our DFT code, 4 runs (266 to 267 atoms): 111 to 168 s each on one H100.", "LC-ωPBE single point with a search for lower states in our DFT code (267 atoms): 4,262 s on 32 vCPUs (AMD EPYC).", "r²SCAN displacements of hydrogen in our DFT code, 3 runs (267 atoms): 608 to 1,211 s each on 16 vCPUs (AMD EPYC)."]}